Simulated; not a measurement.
{"formula": "La6Ga5Al", "space_group": "Immm", "property": "Bader charges", "method": {"name": "r²SCAN, with Bader's analysis of the density", "program": "our DFT code", "known_error": "In our tests on over 100 crystals, our DFT code's and VASP's mean charges of an element differed by 0.01 e in the median, and by about 0.3 e at most, in perchlorates, where our DFT code's match a calculation with all the electrons."}, "notes": ["A Bader charge is not an oxidation state: in a salt it's usually smaller, and in an alloy it also counts how the atoms share the space.", "Our own script averages the atoms' charges, and gives any maximum of the density on a bond between two like atoms of a non-metal or metalloid to those atoms.", "Electrons between the atoms, as in an electride, count as an atom's unless the density has a maximum there."], "structure": {"cell": {"a": 5.351, "b": 7.544, "c": 16.059}, "sites": [["La", "4g", 0, 0.246, 0], ["La", "8l", 0, 0.2519, 0.3319], ["Ga", "2b", 0, 0.5, 0.5], ["Ga", "4i", 0, 0, 0.1673], ["Ga", "4j", 0.5, 0, 0.3365], ["Al", "2c", 0.5, 0.5, 0]], "relaxed_in": "r²SCAN", "starting_structure": "a calculated one from the Alexandria database"}, "values": {"mean_charges_e": {"La": 1.19, "Ga": -1.21, "Al": -1.09}, "mean_basin_volumes_Å3": {"La": 24.9, "Ga": 29.0, "Al": 29.7}}, "ground_state": {"method": "r²SCAN", "program": "our DFT code", "energy_above_hull_meV_per_atom": 74, "magnetic_order": "none"}, "run_times": {"this_property": ["Our DFT code, r²SCAN single point with Bader charges (12 atoms, 243 k-points): 44 s on 4 vCPUs (AMD EPYC)."]}}